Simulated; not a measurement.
{"formula": "C6H4N2O", "space_group": "P2_1/c", "property": "effective masses", "method": {"name": "r²SCAN+rVV10 without spin–orbit coupling or phonons, as the bare bands' conductivity masses, averaged over each edge's carriers at 300 K", "program": "The DFT code and BoltzTraP2 26.3.1"}, "notes": ["A carrier's mass is the harmonic mean over directions.", "The distance to the next band is the least at one k-point, among the states within 0.1 eV of the edge.", "Coordinates of k are in the reciprocal axes of the conventional cell.", "The remaining notes are on the crystal's structure and ground state.", "In a crystal of molecules, the gap in r²SCAN+rVV10 was typically 35 to 45% narrower than by G₀W₀ in our tests."], "values": {"electron_mass_mₑ": 7.7, "electron_masses_by_direction_mₑ": {"along b": 4.6, "along c": 7.3, "along a": 28}, "electron_density_of_states_mass_mₑ": 11, "effective_density_of_conduction_states_at_300_K_per_cm3": 9.5e+20, "conduction_bottom_at": "near k = (0, 0.44, 0)", "distance_to_the_next_conduction_band_eV": 0.0, "hole_mass_mₑ": 4.4, "hole_masses_by_direction_mₑ": {"at 3° from the normal to the bc plane": 1.9, "at 3° from c": 11, "along b": 18}, "hole_density_of_states_mass_mₑ": 5.9, "effective_density_of_valence_states_at_300_K_per_cm3": 3.6e+20, "valence_top_at": "Γ", "distance_to_the_next_valence_band_eV": 0.0}, "structure": {"cell": {"a": 7.708, "b": 5.955, "c": 11.332, "beta": 88.79}, "sites": [["C", "4e", 0.0913, 0.2287, 0.3915], ["C", "4e", 0.1876, 0.112, 0.956], ["C", "4e", 0.2355, 0.158, 0.0719], ["C", "4e", 0.2348, 0.5942, 0.4055], ["C", "4e", 0.3264, 0.4995, 0.6338], ["C", "4e", 0.3255, 0.7469, 0.4707], ["H", "4e", 0.2016, 0.1845, 0.6143], ["H", "4e", 0.2007, 0.6348, 0.3158], ["H", "4e", 0.372, 0.0255, 0.2223], ["H", "4e", 0.3717, 0.5924, 0.9381], ["O", "4e", 0.4511, 0.6518, 0.1444], ["N", "4e", 0.0123, 0.0974, 0.3398], ["N", "4e", 0.3697, 0.7011, 0.5842]], "relaxed_in": "r²SCAN+rVV10", "starting_structure": "a measured one from the Crystallography Open Database"}, "ground_state": {"method": "r²SCAN+rVV10", "program": "dft", "energy_above_hull_meV_per_atom": 423, "magnetic_order": "none"}, "notes_on_the_results": {"notes": ["The remaining notes are on the crystal's structure and ground state.", "Its volume ends 6% smaller than in the measured structure from which it began. The calculation leaves out thermal and zero-point expansion."], "on_the_method": {"known_error": "We have no test on crystals of molecules or on bands as narrow as its electrons' and holes', whose masses depend strongly on the functional, and whose real carriers often hop as small polarons."}}, "run_times": {"this_property": ["r²SCAN+rVV10 single point with band energies, 6 runs (52 atoms, 18 k-points): from 7 s (bands at 35 k-points) to 69 s (bands at 320 k-points) on 16 vCPUs, summing to 3.9 min.", "BoltzTraP2, band interpolation and Boltzmann transport (52 atoms, 8 bands, 509 irreducible k-points): 4 s on 4 vCPUs (AMD EPYC).", "Together these used 63 vCPU-minutes."]}}